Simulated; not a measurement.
{"formula": "Ba2SnTe2F2", "space_group": "P-4m2", "property": "band gap", "method": {"name": "HSE06, without phonons or spin–orbit coupling, but for the values that name the coupling", "program": "dft", "known_error": "In our tests on 150 semiconductors to which it gave 1 to 4 eV, HSE06 missed the measured gap by 0.3 eV on average, and was up to about 1 eV too narrow in ionic ones."}, "notes": ["HSE06's band edges were sought on its k-mesh, at points where the ground state's bands lie at or near their edges, and where its own levels pointed to a narrower gap. So a place that symmetry doesn't fix is usually taken from those bands, and is only rough.", "The change that spin–orbit coupling makes to the gap is from HSE06 made self-consistent with it.", "In our tests on 16 gaps under 4 eV, HSE06 with the coupling was 0.2 eV narrower than measured on average, and it can be 1 eV narrower in an ionic crystal.", "Coordinates of k are in the reciprocal axes of the conventional cell."], "values": {"band_gap_eV": 1.49, "gap_type": "indirect", "valence_top_at": "near k = (0.17, 0.17, 0)", "conduction_bottom_at": "Z", "least_direct_gap_eV": 1.79, "least_direct_gap_at": "Z", "band_gap_with_spin_orbit_eV": 1.28, "least_direct_gap_with_spin_orbit_eV": 1.73}, "structure": {"cell": {"a": 4.496, "c": 10.56}, "sites": [["Ba", "2g", 0, 0.5, 0.3661], ["Sn", "1a", 0, 0, 0], ["Te", "2g", 0, 0.5, 0.7986], ["F", "1c", 0.5, 0.5, 0.5], ["F", "1d", 0, 0, 0.5]], "relaxed_in": "r²SCAN+rVV10", "starting_structure": "a calculated one from the Open Quantum Materials Database"}, "ground_state": {"method": "r²SCAN+rVV10", "program": "dft", "energy_above_hull_meV_per_atom": 84, "band_gap_eV": 1.19, "band_gap_with_spin_orbit_eV": 0.98, "magnetic_order": "none"}, "run_times": {"this_property": ["HSE06 single point with band energies, 2 runs (7 atoms): 11 s (16 k-points, bands at 2 k-points) and 20 s (72 k-points, bands at 5 k-points) on 16 vCPUs (AMD EPYC).", "HSE06+SOC single point with band energies (7 atoms, 16 k-points, bands at 2 k-points): 57 s on 16 vCPUs (AMD EPYC).", "Together these used 23 vCPU-minutes."]}}